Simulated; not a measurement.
{"formula": "Sr2CoMoO6", "space_group": "C2/m", "property": "magnetic ground state among collinear orders", "method": {"name": "r²SCAN+U (U = 2.3 eV on Co and 2.7 eV on Mo)", "program": "dft", "known_error": "On oxides and halides with a U in our tests, it told rightly whether a magnet has a net moment or is an antiferromagnet in 158 of 184, missed measured ordered moments by 0.3 μB on average, and gave an order to 10 of 11 that really have none. Its competing phases and elements may have used one too. Put on one zero, their energies agreed within 0.13 meV per atom in nine of ten, but about one magnetic run in fifty ended in another state."}, "notes": ["The moments are spins alone, and a site's is that within a sphere whose radius is about 0.4 of its atom's shortest bond.", "A label such as O2 counts that element's sites, in the structure's order.", "In our tests on oxides, the gap in r²SCAN with a U missed measured ones by 0.5 eV on average, and was about as often too wide as too narrow.", "With a U, an order of the d orbitals can distort a crystal far more than it really does."], "caution": "Some of these results are doubtful; see the notes after them.", "structure": {"cell": {"a": 9.689, "b": 5.58, "c": 5.632, "beta": 125.52}, "sites": [["Sr", "4i", 0.2512, 0, 0.7553], ["Co", "2a", 0, 0, 0], ["Mo", "2d", 0, 0.5, 0.5], ["O", "4i", 0.2602, 0, 0.3149], ["O", "8j", 0.0289, 0.2593, 0.7677]], "relaxed_in": "r²SCAN+U (U = 2.3 eV on Co and 2.7 eV on Mo)", "starting_structure": "a calculated one from the Materials Project"}, "values": {"magnetic_order": "antiferromagnetic", "kind_of_order_is_decided_in_this_method": true, "net_moment_μB_per_formula_unit": 0.0, "site_moments_μB": {"Co": [2.61, -2.61], "O2": [0.03, -0.03]}, "list_of_orders": [{"order": "the ground state's order (spins opposed in 2/5 of the Co–Co pairs at 5.59 Å and all at 5.63 Å)", "energy_meV_per_magnetic_atom": -12.2}, {"order": "spins opposed in 3/5 of the Co–Co pairs at 5.59 Å and none at 5.63 Å", "energy_meV_per_magnetic_atom": -12.0}, {"order": "spins opposed in 4/5 of the Co–Co pairs at 5.59 Å and none at 5.63 Å", "energy_meV_per_magnetic_atom": -1.8}, {"order": "spins opposed in 3/5 of the Co–Co pairs at 5.59 Å and all at 5.63 Å", "energy_meV_per_magnetic_atom": -1.3}, {"order": "parallel spins", "energy_meV_per_magnetic_atom": 0}]}, "ground_state": {"method": "r²SCAN+U", "program": "dft", "energy_above_hull_meV_per_atom": 0}, "notes_on_the_results": {"notes": ["By their coarse meshes of k-points, the list's energies can be several meV off.", "The crystal's relaxation began in space group Fm-3m with 10 atoms in the primitive cell, and didn't keep that symmetry.", "Spins are opposed in 2/5 of the Co–Co pairs at 5.59 Å and in all at 5.63 Å.", "This is the lowest state found from seven collinear starts. The list's distances and energies, per Co, are from rougher runs with fewer k-points, on the structure relaxed from parallel spins. With the full k-points, and relaxed only where that promised a gain, this state lies 12.2 meV per Co below parallel spins. Relaxing this order promised next to no gain, so its structure is the one to which the parallel start relaxed. The list leaves out the state without moments, which lies at +1969.", "The electrons with a U may settle in several states, and this is the lowest that a search found in this cell. The orbitals with a U have less symmetry than the starting structure, and the atoms were free to follow. A run that starts from free atoms' orbitals, with high parallel spins, ends instead in a metal. Before DFT's relaxation, which may have begun from a structure that a learned potential had relaxed, that lies 81 meV per atom above the lowest state that a search of the orbitals finds."]}}